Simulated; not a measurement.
{"formula": "PdIrSe6", "space_group": "P-1", "property": "effective masses", "method": {"name": "r²SCAN+rVV10 without spin–orbit coupling or phonons, as the bare bands' conductivity masses, averaged over each edge's carriers at 300 K", "program": "The DFT code and BoltzTraP2 26.3.1", "known_error": "We have no test on magnets, whose masses depend strongly on the functional."}, "notes": ["A carrier's mass is the harmonic mean over directions.", "The distance to the next band is the least at one k-point, among the states within 0.1 eV of the edge.", "The moments are held in their order, which a real crystal may have lost at 300 K. Another order, even of nearly the same energy, can halve or double a heavy mass.", "The remaining notes are on the crystal's structure and ground state.", "r²SCAN+rVV10 can choose the wrong magnetic order, or give one to a crystal that really has none."], "caution": "Some of these results are doubtful; see the notes after them.", "values": {"electron_mass_mₑ": 2.3, "electron_masses_by_direction_mₑ": {"at 7° from a": 1.4, "at 24° from [111]": 2.4, "at 21° from [01−1]": 5.7}, "electron_density_of_states_mass_mₑ": 3.6, "effective_density_of_conduction_states_at_300_K_per_cm3": 1.7e+20, "distance_to_the_next_conduction_band_of_its_spin_eV": 0.82, "hole_mass_mₑ": 1.8, "hole_masses_by_direction_mₑ": {"at 2° from c": 0.89, "at 16° from b": 2.7, "at 14° from the normal to the bc plane": 4.5}, "hole_density_of_states_mass_mₑ": 2.8, "effective_density_of_valence_states_at_300_K_per_cm3": 1.2e+20, "distance_to_the_next_valence_band_of_its_spin_eV": 0.25}, "structure": {"cell": {"a": 5.903, "b": 5.888, "c": 5.911, "alpha": 100.33, "beta": 113.24, "gamma": 91.11}, "sites": [["Pd", "1a", 0, 0, 0], ["Ir", "1e", 0.5, 0.5, 0], ["Se", "2i", 0.0601, 0.3556, 0.8666], ["Se", "2i", 0.329, 0.8594, 0.8666], ["Se", "2i", 0.4416, 0.3426, 0.5634]], "relaxed_in": "r²SCAN+rVV10", "starting_structure": "a calculated one from the Alexandria database"}, "ground_state": {"method": "r²SCAN+rVV10", "program": "dft", "energy_above_hull_meV_per_atom": 40, "magnetic_order": "antiferromagnetic"}, "notes_on_the_results": {"notes": ["The gap of these bands, 0.19 eV, is well under HSE06's, 0.79, so their edges may be other states than the real ones, or have other shapes.", "The magnetic cell is twice as large as the crystal's primitive cell. That folds the bands, so the next band can be the same one, brought from another wavevector.", "The remaining notes are on the crystal's structure and ground state.", "The ground state's band edges weren't searched for again with spin–orbit coupling, so its gap with that may be too wide.", "In r²SCAN+rVV10, a gap as narrow as this crystal's is often half the real one, or less."]}, "run_times": {"this_property": ["r²SCAN+rVV10 single point with band energies, 6 runs (16 atoms, 288 k-points, spin-polarised): from 77 s (bands at 2 k-points) to 4.2 min (bands at 298 k-points) on 16 vCPUs (AMD EPYC), summing to 16 min.", "BoltzTraP2, band interpolation and Boltzmann transport (16 atoms, 8 bands, 604 irreducible k-points): 9 s on 4 vCPUs (AMD EPYC).", "Together these used 4.4 vCPU-hours."]}}